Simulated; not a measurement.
{"formula": "CaCeAg2Cl8", "space_group": "P2/m", "property": "refractive index and optical absorption", "method": {"name": "r²SCAN+rVV10 by independent particles, moved to HSE06's gap, without excitons, local fields, phonons or spin–orbit coupling", "program": "dft", "known_error": "In our tests on 54 crystals with direct gaps over 1.2 eV, it missed the refractive index measured below the gap by 3% on average, while Abbe numbers were about a quarter too high, and absorption near the edge was often only half the measured."}, "notes": ["The onsets share the error of HSE06's gap. In our three tests on gaps that end in an empty f level, HSE06 without spin–orbit coupling lay 0 to 1.1 eV above the measured optical gap.", "Coordinates of k are in the reciprocal axes of the conventional cell.", "The remaining notes are on the crystal's structure and ground state.", "r²SCAN+rVV10 puts Cu's and Ag's filled d levels too high, so such a compound's gap is typically 1 to 2 eV too narrow, and can close."], "caution": "Some of these results are doubtful; see the notes after them.", "values": {"refractive_index_at_long_wavelengths": 2.16, "electronic_permittivity": 4.68, "refractive_index_at_589_nm": 2.78, "refractive_index_at_589_nm_by_polarisation": {"along b": 2.21, "at 38° from a": 2.78, "at 36° from c": 3.25}, "birefringence_at_long_wavelengths": 0.211, "birefringence_at_589_nm": 1.038, "abbe_number": null, "onset_of_direct_absorption_at_1_per_μm_eV": 1.34, "onset_above_band_gap_eV": 0.02, "onset_of_direct_absorption_at_10_per_μm_eV": 1.69, "direct_absorption_at_589_nm_per_μm": 17, "efficiency_of_an_ideal_solar_cell_0.5_μm_thick_by_direct_absorption_percent": 31.8}, "structure": {"cell": {"a": 6.105, "b": 8.142, "c": 6.38, "beta": 92.47}, "sites": [["Ag", "2i", 0, 0.2413, 0], ["Ca", "1g", 0.5, 0, 0.5], ["Ce", "1h", 0.5, 0.5, 0.5], ["Cl", "2m", 0.2403, 0, 0.158], ["Cl", "2n", 0.2371, 0.5, 0.162], ["Cl", "4o", 0.2623, 0.2598, 0.6561]], "relaxed_in": "r²SCAN+rVV10", "starting_structure": "a calculated one from the Alexandria database"}, "ground_state": {"method": "r²SCAN+rVV10", "program": "dft", "energy_above_hull_meV_per_atom": 40, "magnetic_order": "none"}, "notes_on_the_results": {"notes": ["Every transition is moved up by 0.96 eV, which makes the least direct gap 1.32 eV, as in HSE06. That is also its band gap.", "The transition across r²SCAN+rVV10's least direct gap, at the zone-boundary point k = (0, 0, 0.5), is forbidden or nearly so: its Kane energy 2|p|²/m is under 0.01 eV. No transition at that point up to 3.0 eV higher has a mean Kane energy of 1 eV.", "Some polarisation reaches 1 per μm at 1.32 eV, and at 1.94 eV all of them do, a spread of 0.62 eV. The first polarisation lies along b and the last at 42° from a, 90° apart. In between, the strongest absorption falls back to 1.3 per μm, at 1.46 eV.", "Up to 8 eV, the mean ε₂, smoothed by 0.1 eV, has peaks of 3.5 at 1.7 eV, 4.8 at 2.2 eV, 1.0 at 3.8 eV and 1.6 at 5.4 eV.", "Light of 589 nm lies above the direct gap, so the index there is the real part of a complex one, which we haven't tested and which can change fast with the wavelength. The mean index doesn't rise from 656 nm to 486, where it is 2.04 and 1.00, so it has no Abbe number.", "Sunlight (AM1.5G) offers 35.5 mA/cm² above the band gap of 1.32 eV, of which a film 500 nm thick on a mirror, with no reflection at its front, absorbs 33.8. With only the radiative loss of a perfect absorber with that gap, a film's efficiency would be 31.8%. That is as uncertain as the absorption near the edge.", "The shift exceeds the gap that it corrects, so the strength of the absorption near the edge is uncertain. r²SCAN+rVV10 misplaces the f levels of Ce, so the transitions from or to them are unreliable.", "Spin–orbit coupling, which is left out, narrows the band gap by 0.08 eV, and may move the onsets by as much."]}, "run_times": {"this_property": ["HSE06 single point with band energies (12 atoms, 60 k-points, bands at 8 k-points): 3.2 min on 16 vCPUs (AMD EPYC).", "r²SCAN+rVV10 single point with independent-particle optics (12 atoms, 96 k-points, 48-point k-mesh for the optics, 133 bands, k·p interpolation between the k-points): 53 s on 4 vCPUs (AMD EPYC).", "r²SCAN+rVV10 single point with independent-particle optics (12 atoms, 96 k-points, 1 k-point for the optics, 33 empty bands): 21 s on 16 vCPUs (AMD EPYC).", "Together these used 60 vCPU-minutes."]}}